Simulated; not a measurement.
{"formula": "LaPdSn", "space_group": "Pnma", "property": "surface energy and work function", "of": {"face": "(0 0 1)", "termination": "PdSn, with La at 0.92 Å beneath it as cut"}, "method": {"name": "r²SCAN on a slab", "program": "dft", "known_error": "In our r²SCAN tests, work functions were 0.2 eV too low on average and up to 0.7 (37 faces of 16 crystals), and five elements' mean surface energies within 21% of measurement; compounds' are untested."}, "notes": ["The surface stress is rough: in our test on one face of a metal, it went from 0.8 to 1.9 N/m with the mesh and the thickness.", "The cut breaks 10.9 La–Pd (3.18 to 3.48 Å), 10.9 La–Sn (3.36 to 3.44 Å), 10.9 Pd–Sn (2.76 Å) and 5.4 La–La (4.02 Å) bonds per nm², for the two new faces together.", "The slab is bare and stoichiometric. A learned potential (PET-OMat) chose its cut and starting positions, from which r²SCAN relaxed it. A reconstruction may have been missed, and no other thickness was tried.", "The values leave out spin–orbit coupling.", "The remaining notes are on the crystal's structure and ground state.", "A real form can lie above another if it is made at high pressure or temperature. DFT can also misrank two forms, as r²SCAN puts rutile above anatase, and hcp Co above bcc."], "structure": {"cell": {"a": 7.71, "b": 4.776, "c": 8.008}, "sites": [["La", "4c", 0.0157, 0.25, 0.2013], ["Pd", "4c", 0.3026, 0.25, 0.9159], ["Sn", "4c", 0.1861, 0.25, 0.5879]], "relaxed_in": "r²SCAN", "starting_structure": "a calculated one from the Materials Project", "slab": {"atoms": 24, "thickness_A": 16.0, "surface_cell": {"a": 4.78, "b": 7.71, "gamma": 90.0}}}, "values": {"surface_energy_J_per_m2": 1.14, "work_function_eV": 4.12, "tensile_surface_stress_averaged_over_directions_N_per_m": 1.0, "outer_atoms_move_out_from_slab_middle_A": {"Sn": 0.0, "Pd": -0.42}}, "ground_state": {"method": "r²SCAN", "program": "dft", "energy_above_hull_meV_per_atom": 14, "magnetic_order": "none"}, "notes_on_the_results": {"notes": ["Another cut of this face gives 1.24 J/m².", "The remaining notes are on the crystal's structure and ground state.", "The crystal lies 14 meV per atom above another structure of this formula, one from the Materials Project in space group P-62m."]}, "run_times": {"this_property": ["The learned potential PET-OMat, first guess at the structure, which DFT may not use (12 atoms): 7 s on 4 vCPUs (AMD EPYC).", "The learned potential PET-OMat, screening and relaxations of candidate slabs, 3 runs (at most 112 atoms): from 44 s (1 face) to 3.6 min (13 faces) on 16 vCPUs, summing to 5.2 min.", "r²SCAN relaxation in a fixed cell, 4 runs (24 atoms, cell with vacuum): from 31 s (40 k-points, 5 steps) to 74 s (40 k-points, 7 steps) on 16 vCPUs (AMD EPYC), summing to 3.6 min.", "r²SCAN single point, 7 runs: from 20 s (12 atoms, 756 k-points) to 69 s (24 atoms, 96 k-points, cell with vacuum) on 16 vCPUs, summing to 4.9 min.", "Together these used 3.7 vCPU-hours.", "These runs were for 4 cuts of its faces together."]}}